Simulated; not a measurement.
{"material": "WB₂ on InAlP₂(110)", "family": "metallic compounds on III–V and II–VI semiconductors", "design": {"semiconductor": "InAlP2", "face": "(110)", "contact": "WB2"}, "name": "WB₂ on InAlP₂(110)", "semiconductor": "InAlP2", "semiconductor_face": "(110)", "contact": "WB2", "contact_structure": "relaxed from COD 1510852", "contact_space_group": "P6_3/mmc", "spin": "none, so any magnetic order is left out", "terminating_element": null, "segregated_element": null, "method": "Periodic cells of alternating semiconductor and contact, each with two interfaces and its own orientation of the contact, which takes the strain. The learned potential PET-MAD chose each cell's endings and arrangement. Our DFT code then relaxed all but the semiconductor's middle in r²SCAN (PAW, 480 eV). A barrier joins r²SCAN's Fermi level to the bulk's HSE06 band edges through the electrostatic potential in that middle, with spin–orbit coupling in the valence edge. It and the interface energy are means of the cell's two interfaces. The interface energy is against the bulk semiconductor and the strained contact, whose strain energy is the learned potential's, at the chemical potentials given, which are in the middle of any range that is left free, and against the pure element for any added atoms. That with no reservoir has each cell at the potentials that favour it least, of those that the two crystals allow with the difference between the two mixed elements held as given. A relaxation has settled once its forces are under 0.12 eV/Å and the next step promises under 0.03 eV, or once they are under 0.35 eV/Å and two steps have gained under 0.03 eV.", "check_against_measurements": {"summary": "This method failed its comparison with measurements on such contacts. Against 47 published barriers of cleanly laid contacts on III–V crystals, nearly all pure metals and two on an antimony-covered face, it was 0.30 eV off (root mean square), and 0.19 eV too low on average. The difference between two contacts on one crystal was 0.22 eV off, which is worse than the 0.17 eV of predicting none, though the difference between two semiconductors under one metal did beat that. These compounds, the ordered alloys and interface energies are unchecked. So these values are this method's, and aren't known to be a real contact's.", "properties": {}}, "notes": ["every interface is clean and at 0 K; the search lets the outer 3 to 4 Å of each crystal mix, which for a reactive metal can take up most or all of the contact, as that may be only 11 Å thick", "the search is short and can miss the lowest arrangement, and the barriers have no image lowering or band bending", "the k-mesh is shifted to leave out the zone's centre, so states at a band's very edge aren't sampled; a negative barrier means that the Fermi level lies in the band, and its size is rough", "VASP supplied the band edges' small steps from the k-mesh to the true extrema, and the spin–orbit shift", "the two mixed elements' chemical potentials differ as the energies of formation of InP and AlP do, or as nearly as the contact allows", "InAlP₂ is an ordered crystal, which stands for the alloy with equal parts"], "electron_barrier_eV": 0.92, "hole_barrier_eV": 1.31, "hse06_band_gap_eV": 2.23, "interface_energy_J_per_m2": 1.69, "interface_energy_with_no_reservoir_J_per_m2": 1.75, "values_are": "means over the cells", "cells_without_a_result": 0, "barrier_standard_error_eV": 0.15, "barrier_standard_error_is": "from these cells' scatter", "chemical_potentials_against_the_elements_eV": {"In": -0.36, "Al": -1.1, "P": -0.36, "W": -0.5, "B": -0.25}, "cells": [{"contact_face": "(0001)", "contact_strains_percent": [2.6, -5.5], "area_angstrom2": 91.3, "formula": "Al25B168In28P52W86", "electron_barrier_eV": 0.77, "hole_barrier_eV": 1.47, "interface_energy_J_per_m2": 1.74, "k_mesh": [6, 2, 1], "largest_force_eV_per_angstrom": 0.062, "relaxation_settled": true, "thickest_mixed_layer_angstrom": 0.0, "contact_atoms": 254, "contact_atoms_over_3.6_angstrom_from_the_semiconductors": 196, "structure_from_the_learned_potential": {"lattice_angstrom": [[0.0, 5.692, 0.0], [-16.047, 0.0, 0.0], [4.207, -1.177, 52.009]], "species": ["W", "W", "W", "W", "W", "W", "W", "W", "W", "W", "W", "W", "B", "B", "B", "B", "B", "B", "B", "B", "B", "B", "B", "B", "B", "B", "B", "B", "B", "B", "B", "B", "B", "B", "B", "B", "W", "W", "W", "W", "W", "W", "W", "Al", "In", "In", "In", "P", "P", "P", "In", "P", "P", "P", "P", "Al", "P", "Al", "Al", "Al", "In", "In", "In", "In", "P", "P", "P", "P", "Al", "P", "Al", "P", "Al", "P", "Al", "P", "In", "In", "In", "In", "P", "P", "P", "P", "Al", "P", "Al", "P", "Al", "P", "Al", "P", "In", "In", "In", "In", "P", "P", "P", "P", "Al", "P", "Al", "P", "Al", "P", "Al", "P", "In", "In", "In", "In", "P", "P", "P", "P", "Al", "P", "Al", "P", "Al", "P", "Al", "P", "P", "P", "P", "P", "In", "In", "In", "In", "Al", "Al", "Al", "Al", "P", "P", "P", "P", "P", "P", "P", "P", "In", "In", "In", "In", "W", "W", "W", "W", "W", "W", "W", "B", "B", "B", "B", "B", "B", "B", "B", "B", "B", "B", "B", "B", "B", "B", "B", "B", "B", "B", "B", "B", "B", "B", "B", "W", "W", "W", "W", "W", "W", "W", "W", "W", "W", "W", "W", "B", "B", "B", "B", "B", "B", "B", "B", "B", "B", "B", "B", "B", "B", "B", "B", "B", "B", "B", "B", "B", "B", "B", "B", "W", "W", "W", "W", "W", "W", "W", "W", "W", "W", "W", "W", "B", "B", "B", "B", "B", "B", "B", "B", "B", "B", "B", "B", "B", "B", "B", "B", "B", "B", "B", "B", "B", "B", "B", "B", "W", "W", "W", "W", "W", "W", "W", "W", "W", "W", "W", "W", "B", "B", "B", "B", "B", "B", "B", "B", "B", "B", "B", "B", "B", "B", "B", "B", "B", "B", "B", "B", "B", "B", "B", "B", "W", "W", "W", "W", "W", "W", "W", "W", "W", "W", "W", "W", "B", "B", "B", "B", "B", "B", "B", "B", "B", "B", "B", "B", "B", "B", "B", "B", "B", "B", "B", "B", "B", "B", "B", "B", "W", "W", "W", "W", "W", "W", "W", "W", "W", "W", "W", "W", "B", "B", "B", "B", "B", "B", "B", "B", "B", "B", "B", "B", "B", "B", "B", "B", "B", "B", "B", "B", "B", "B", "B", "B"], "cartesian_positions_angstrom": [[-4.193, 3.19, -17.114], [-4.192, 0.346, -17.112], [-9.53, 0.342, -17.079], [-14.88, 3.198, -17.063], [-14.878, 0.35, -17.063], [-6.89, 1.762, -17.068], [-12.194, 1.777, -17.051], [-9.529, 3.188, -17.056], [-12.214, 4.618, -17.046], [-6.88, 4.609, -17.059], [-1.492, 4.619, -17.052], [-1.494, 1.775, -17.038], [-3.296, 4.615, -15.561], [-3.29, 1.773, -15.529], [-5.1, 4.612, -15.528], [-13.964, 1.78, -15.504], [-5.12, 1.768, -15.516], [-15.796, 4.619, -15.463], [-6.031, 3.162, -15.458], [-13.996, 4.612, -15.437], [-11.313, 0.31, -15.428], [-6.031, 0.368, -15.441], [-10.374, 4.622, -15.405], [-2.374, 3.177, -15.404], [-2.371, 0.37, -15.406], [-11.3, 3.234, -15.392], [-10.406, 1.783, -15.393], [-8.707, 1.746, -15.4], [-13.062, 0.314, -15.387], [-15.752, 1.783, -15.39], [-13.049, 3.229, -15.366], [-0.64, 0.381, -15.369], [-8.676, 4.599, -15.37], [-0.642, 3.174, -15.363], [-7.779, 0.375, -15.361], [-7.779, 3.139, -15.355], [-4.182, 0.356, -14.022], [-4.189, 3.189, -14.01], [-6.86, 4.594, -13.943], [-12.188, 1.757, -13.915], [-14.853, 0.346, -13.89], [-1.575, 4.627, -13.835], [-14.864, 3.218, -13.825], [-9.75, 0.312, -13.738], [-1.891, 1.807, -12.69], [-6.321, 1.826, -12.619], [-12.526, 4.62, -12.466], [-13.913, 1.755, -12.158], [-3.545, 4.608, -12.152], [-8.459, 4.685, -12.127], [-10.194, 2.713, -12.076], [-15.929, 4.669, -12.114], [-1.95, 1.333, -10.108], [-6.023, 1.233, -10.102], [-14.008, 1.239, -10.029], [-3.942, 5.69, -10.037], [-10.058, 1.316, -9.937], [-8.068, 5.7, -9.98], [-0.016, 5.675, -9.962], [-11.991, 5.618, -9.969], [-6.011, 2.809, -8.088], [-2.02, 2.836, -8.056], [-14.042, 2.872, -8.028], [-10.017, 2.872, -7.97], [-4.012, 4.389, -8.041], [-8.009, 4.378, -8.014], [-0.005, 4.382, -8.001], [-12.035, 4.38, -7.977], [-12.035, 0.0, -6.018], [-14.041, 1.294, -6.018], [-8.024, 0.0, -6.018], [-10.03, 1.294, -6.018], [-4.012, 0.0, -6.018], [-6.018, 1.294, -6.018], [-16.047, 0.0, -6.018], [-2.006, 1.294, -6.018], [-14.041, 2.846, -4.012], [-10.03, 2.846, -4.012], [-6.018, 2.846, -4.012], [-2.006, 2.846, -4.012], [-12.035, 4.398, -4.012], [-8.024, 4.398, -4.012], [-4.012, 4.398, -4.012], [-16.047, 4.398, -4.012], [-12.035, 0.0, -2.006], [-14.041, 1.294, -2.006], [-8.024, 0.0, -2.006], [-10.03, 1.294, -2.006], [-4.012, 0.0, -2.006], [-6.018, 1.294, -2.006], [-16.047, 0.0, -2.006], [-2.006, 1.294, -2.006], [-14.041, 2.846, 0.0], [-10.03, 2.846, 0.0], [-6.018, 2.846, 0.0], [-2.006, 2.846, 0.0], [-12.035, 4.398, 0.0], [-8.024, 4.398, 0.0], [-4.012, 4.398, 0.0], [-16.047, 4.398, 0.0], [-12.035, 0.0, 2.006], [-14.041, 1.294, 2.006], [-8.024, 0.0, 2.006], [-10.03, 1.294, 2.006], [-4.012, 0.0, 2.006], [-6.018, 1.294, 2.006], [-16.047, 0.0, 2.006], [-2.006, 1.294, 2.006], [-14.041, 2.846, 4.012], [-10.03, 2.846, 4.012], [-6.018, 2.846, 4.012], [-2.006, 2.846, 4.012], [-12.035, 4.398, 4.012], [-8.024, 4.398, 4.012], [-4.012, 4.398, 4.012], [-16.047, 4.398, 4.012], [-12.035, 0.0, 6.018], [-14.041, 1.294, 6.018], [-8.024, 0.0, 6.018], [-10.03, 1.294, 6.018], [-4.012, 0.0, 6.018], [-6.018, 1.294, 6.018], [-16.047, 0.0, 6.018], [-2.006, 1.294, 6.018], [-8.049, 4.323, 7.96], [-0.006, 4.422, 8.017], [-12.015, 4.381, 8.028], [-4.017, 4.391, 8.019], [-14.041, 2.899, 8.023], [-2.014, 2.874, 8.014], [-6.026, 2.821, 8.048], [-10.034, 2.77, 8.071], [-0.054, 5.781, 9.943], [-8.023, 5.513, 9.979], [-3.935, 5.741, 9.966], [-12.017, 5.627, 10.051], [-6.044, 1.169, 9.979], [-14.03, 1.306, 10.044], [-1.99, 1.433, 10.085], [-9.994, 1.183, 10.071], [-8.175, 4.129, 11.962], [-0.033, 4.866, 12.114], [-3.666, 4.838, 12.149], [-14.07, 1.966, 12.152], [-10.252, 2.563, 12.248], [-6.288, 2.075, 12.336], [-12.508, 4.808, 12.638], [-2.05, 2.011, 12.662], [-1.75, 4.854, 13.821], [-15.067, 3.45, 13.824], [-15.052, 0.574, 13.878], [-7.025, 4.828, 13.928], [-12.417, 2.034, 13.927], [-4.358, 3.426, 13.988], [-4.385, 0.604, 13.99], [-8.836, 4.862, 15.321], [-11.476, 0.545, 15.31], [-0.828, 3.407, 15.325], [-0.83, 0.616, 15.327], [-10.576, 2.015, 15.327], [-7.953, 0.628, 15.343], [-11.477, 3.487, 15.344], [-7.955, 3.4, 15.377], [-6.215, 0.63, 15.393], [-6.211, 3.406, 15.398], [-13.238, 0.549, 15.381], [-13.24, 3.468, 15.392], [-2.558, 0.605, 15.41], [-14.181, 4.85, 15.397], [-15.943, 2.014, 15.402], [-2.559, 3.418, 15.417], [-8.871, 2.014, 15.411], [-10.551, 4.863, 15.425], [-3.47, 2.011, 15.485], [-14.152, 2.013, 15.471], [-15.979, 4.853, 15.483], [-3.484, 4.86, 15.51], [-5.294, 2.017, 15.516], [-5.286, 4.863, 15.525], [-1.689, 2.013, 17.02], [-12.391, 2.013, 17.013], [-12.389, 4.862, 17.018], [-7.084, 4.863, 17.038], [-9.733, 0.589, 17.025], [-1.707, 4.86, 17.038], [-9.731, 3.444, 17.027], [-7.068, 2.015, 17.046], [-15.074, 0.59, 17.044], [-15.076, 3.435, 17.046], [-4.39, 0.593, 17.091], [-4.389, 3.439, 17.091], [-13.328, 3.433, 18.599], [-13.331, 0.594, 18.599], [-16.007, 4.86, 18.616], [-2.635, 3.436, 18.618], [-16.002, 2.01, 18.613], [-2.635, 0.59, 18.617], [-5.324, 4.86, 18.638], [-7.996, 3.443, 18.616], [-5.322, 2.014, 18.642], [-7.996, 0.586, 18.614], [-10.666, 4.86, 18.611], [-10.668, 2.014, 18.6], [-15.078, 3.434, 19.269], [-15.077, 0.588, 19.271], [-1.706, 4.858, 19.269], [-4.387, 3.437, 19.3], [-1.705, 2.012, 19.261], [-4.387, 0.59, 19.299], [-7.063, 4.859, 19.279], [-9.739, 3.435, 19.256], [-7.064, 2.013, 19.273], [-9.739, 0.59, 19.255], [-12.411, 4.858, 19.252], [-12.407, 2.012, 19.261], [-13.334, 3.437, 20.828], [-13.334, 0.592, 20.829], [-16.007, 4.86, 20.836], [-2.633, 3.437, 20.843], [-16.007, 2.014, 20.835], [-2.633, 0.592, 20.843], [-5.317, 4.861, 20.857], [-7.994, 3.438, 20.839], [-5.316, 2.015, 20.859], [-7.994, 0.591, 20.839], [-10.667, 4.861, 20.828], [-10.667, 2.014, 20.828], [-14.227, 4.86, 22.461], [-14.227, 2.014, 22.461], [-0.854, 0.591, 22.466], [-3.53, 4.86, 22.47], [-0.854, 3.437, 22.466], [-3.531, 2.015, 22.471], [-6.213, 0.592, 22.475], [-8.887, 4.861, 22.465], [-6.213, 3.438, 22.475], [-8.887, 2.015, 22.466], [-11.556, 0.592, 22.461], [-11.556, 3.438, 22.46], [-15.135, 3.437, 22.465], [-15.135, 0.592, 22.465], [-1.763, 4.86, 22.47], [-4.441, 3.438, 22.479], [-1.763, 2.014, 22.47], [-4.441, 0.592, 22.479], [-7.122, 4.861, 22.472], [-9.794, 3.438, 22.462], [-7.122, 2.015, 22.471], [-9.794, 0.592, 22.462], [-12.464, 4.861, 22.462], [-12.464, 2.015, 22.462], [-13.34, 3.439, 24.093], [-13.339, 0.593, 24.093], [-16.014, 4.861, 24.094], [-2.642, 3.438, 24.097], [-16.014, 2.015, 24.094], [-2.642, 0.592, 24.097], [-5.32, 4.862, 24.101], [-7.995, 3.439, 24.098], [-5.32, 2.016, 24.101], [-7.995, 0.593, 24.098], [-10.667, 4.862, 24.095], [-10.667, 2.016, 24.094], [-15.086, 3.436, 25.663], [-15.086, 0.59, 25.663], [-1.714, 4.859, 25.665], [-4.39, 3.437, 25.668], [-1.714, 2.013, 25.665], [-4.39, 0.591, 25.668], [-7.065, 4.86, 25.668], [-9.74, 3.437, 25.666], [-7.065, 2.014, 25.668], [-9.74, 0.591, 25.666], [-12.412, 4.86, 25.664], [-12.412, 2.014, 25.664], [-13.341, 3.436, 26.315], [-13.341, 0.59, 26.315], [-16.016, 4.859, 26.315], [-2.644, 3.436, 26.318], [-16.016, 2.013, 26.315], [-2.644, 0.59, 26.318], [-5.32, 4.859, 26.32], [-7.994, 3.437, 26.319], [-5.32, 2.013, 26.32], [-7.994, 0.591, 26.319], [-10.667, 4.86, 26.316], [-10.667, 2.014, 26.316], [-15.086, 3.438, 27.883], [-15.086, 0.592, 27.883], [-1.716, 4.861, 27.886], [-4.392, 3.438, 27.889], [-1.716, 2.015, 27.886], [-4.392, 0.592, 27.889], [-7.067, 4.862, 27.89], [-9.74, 3.439, 27.888], [-7.066, 2.015, 27.89], [-9.74, 0.593, 27.888], [-12.413, 4.861, 27.886], [-12.413, 2.015, 27.886], [-14.189, 4.861, 29.512], [-14.189, 2.015, 29.512], [-0.821, 0.591, 29.513], [-3.5, 4.86, 29.517], [-0.821, 3.438, 29.513], [-3.5, 2.015, 29.517], [-6.175, 0.593, 29.524], [-8.847, 4.862, 29.522], [-6.175, 3.438, 29.523], [-8.847, 2.016, 29.522], [-11.518, 0.593, 29.521], [-11.518, 3.439, 29.521], [-13.281, 3.439, 29.517], [-13.281, 0.593, 29.517], [-15.959, 4.861, 29.509], [-2.59, 3.438, 29.513], [-15.959, 2.015, 29.509], [-2.591, 0.592, 29.513], [-5.267, 4.861, 29.52], [-7.939, 3.439, 29.522], [-5.267, 2.016, 29.52], [-7.939, 0.594, 29.522], [-10.611, 4.862, 29.52], [-10.611, 2.016, 29.521], [-15.087, 3.44, 31.133], [-15.086, 0.593, 31.134], [-1.723, 4.861, 31.137], [-4.395, 3.438, 31.147], [-1.723, 2.016, 31.137], [-4.396, 0.594, 31.144], [-7.074, 4.864, 31.153], [-9.742, 3.441, 31.153], [-7.072, 2.018, 31.156], [-9.741, 0.596, 31.153], [-12.413, 4.864, 31.154], [-12.413, 2.018, 31.153], [-13.344, 3.44, 32.72], [-13.341, 0.594, 32.726], [-16.023, 4.86, 32.689], [-2.651, 3.435, 32.706], [-16.022, 2.016, 32.688], [-2.652, 0.591, 32.71], [-5.327, 4.861, 32.715], [-8.002, 3.441, 32.73], [-5.326, 2.016, 32.722], [-8.002, 0.595, 32.719], [-10.669, 4.865, 32.718], [-10.669, 2.017, 32.719], [-15.09, 3.438, 33.351], [-15.089, 0.59, 33.35], [-1.729, 4.855, 33.363], [-4.391, 3.433, 33.367], [-1.729, 2.014, 33.364], [-4.397, 0.594, 33.354], [-7.075, 4.866, 33.377], [-9.744, 3.442, 33.38], [-7.071, 2.015, 33.38], [-9.738, 0.594, 33.378], [-12.412, 4.863, 33.379], [-12.414, 2.018, 33.378]]}, "structure_relaxed_in_r2scan": {"lattice_angstrom": [[0.0, 5.692, 0.0], [-16.047, 0.0, 0.0], [4.218, -1.205, 52.09]], "species": ["W", "W", "W", "W", "W", "W", "W", "W", "W", "W", "W", "W", "B", "B", "B", "B", "B", "B", "B", "B", "B", "B", "B", "B", "B", "B", "B", "B", "B", "B", "B", "B", "B", "B", "B", "B", "W", "W", "W", "W", "W", "W", "W", "Al", "In", "In", "In", "P", "P", "P", "In", "P", "P", "P", "P", "Al", "P", "Al", "Al", "Al", "In", "In", "In", "In", "P", "P", "P", "P", "Al", "P", "Al", "P", "Al", "P", "Al", "P", "In", "In", "In", "In", "P", "P", "P", "P", "Al", "P", "Al", "P", "Al", "P", "Al", "P", "In", "In", "In", "In", "P", "P", "P", "P", "Al", "P", "Al", "P", "Al", "P", "Al", "P", "In", "In", "In", "In", "P", "P", "P", "P", "Al", "P", "Al", "P", "Al", "P", "Al", "P", "P", "P", "P", "P", "In", "In", "In", "In", "Al", "Al", "Al", "Al", "P", "P", "P", "P", "P", "P", "P", "P", "In", "In", "In", "In", "W", "W", "W", "W", "W", "W", "W", "B", "B", "B", "B", "B", "B", "B", "B", "B", "B", "B", "B", "B", "B", "B", "B", "B", "B", "B", "B", "B", "B", "B", "B", "W", "W", "W", "W", "W", "W", "W", "W", "W", "W", "W", "W", "B", "B", "B", "B", "B", "B", "B", "B", "B", "B", "B", "B", "B", "B", "B", "B", "B", "B", "B", "B", "B", "B", "B", "B", "W", "W", "W", "W", "W", "W", "W", "W", "W", "W", "W", "W", "B", "B", "B", "B", "B", "B", "B", "B", "B", "B", "B", "B", "B", "B", "B", "B", "B", "B", "B", "B", "B", "B", "B", "B", "W", "W", "W", "W", "W", "W", "W", "W", "W", "W", "W", "W", "B", "B", "B", "B", "B", "B", "B", "B", "B", "B", "B", "B", "B", "B", "B", "B", "B", "B", "B", "B", "B", "B", "B", "B", "W", "W", "W", "W", "W", "W", "W", "W", "W", "W", "W", "W", "B", "B", "B", "B", "B", "B", "B", "B", "B", "B", "B", "B", "B", "B", "B", "B", "B", "B", "B", "B", "B", "B", "B", "B", "W", "W", "W", "W", "W", "W", "W", "W", "W", "W", "W", "W", "B", "B", "B", "B", "B", "B", "B", "B", "B", "B", "B", "B", "B", "B", "B", "B", "B", "B", "B", "B", "B", "B", "B", "B"], "cartesian_positions_angstrom": [[-4.196, 3.223, -17.16], [-4.201, 0.37, -17.154], [-9.518, 0.385, -17.118], [-14.894, 3.237, -17.118], [-14.886, 0.371, -17.117], [-6.901, 1.785, -17.071], [-12.202, 1.806, -17.108], [-9.515, 3.203, -17.074], [-12.208, 4.64, -17.044], [-6.859, 4.635, -17.103], [-1.469, 4.642, -17.112], [-1.508, 1.8, -17.029], [-3.334, 4.648, -15.589], [-3.327, 1.801, -15.541], [-5.091, 4.644, -15.55], [-13.994, 1.807, -15.553], [-5.101, 1.793, -15.529], [-15.802, 4.644, -15.471], [-6.024, 3.184, -15.466], [-14.023, 4.64, -15.478], [-11.325, 0.355, -15.451], [-6.033, 0.4, -15.426], [-10.39, 4.647, -15.474], [-2.4, 3.209, -15.436], [-2.398, 0.397, -15.422], [-11.313, 3.247, -15.421], [-10.422, 1.811, -15.427], [-8.717, 1.773, -15.448], [-13.086, 0.345, -15.416], [-15.768, 1.806, -15.409], [-13.076, 3.253, -15.391], [-0.655, 0.392, -15.406], [-8.668, 4.625, -15.416], [-0.656, 3.212, -15.403], [-7.788, 0.397, -15.364], [-7.788, 3.165, -15.366], [-4.174, 0.385, -13.994], [-4.173, 3.226, -13.99], [-6.845, 4.594, -14.005], [-12.227, 1.798, -13.927], [-14.86, 0.388, -13.926], [-1.608, 4.644, -13.872], [-14.87, 3.236, -13.862], [-9.696, 0.321, -13.79], [-2.155, 1.886, -12.5], [-6.148, 1.948, -12.492], [-12.536, 4.614, -12.499], [-13.932, 1.779, -12.174], [-3.526, 4.653, -12.137], [-8.536, 4.687, -12.145], [-10.242, 2.724, -12.09], [-15.93, 4.695, -12.17], [-1.953, 1.287, -10.038], [-6.032, 1.178, -10.061], [-14.004, 1.251, -10.039], [-3.956, 5.65, -10.001], [-10.053, 1.324, -9.965], [-8.091, 5.676, -10.01], [0.013, 5.659, -9.974], [-11.975, 5.613, -10.002], [-6.038, 2.794, -8.089], [-2.014, 2.85, -8.038], [-14.019, 2.87, -8.029], [-10.028, 2.857, -7.988], [-4.027, 4.359, -8.006], [-8.022, 4.374, -8.014], [0.006, 4.376, -7.998], [-12.029, 4.393, -7.982], [-12.035, 0.0, -6.018], [-14.041, 1.294, -6.018], [-8.024, 0.0, -6.018], [-10.03, 1.294, -6.018], [-4.012, 0.0, -6.018], [-6.018, 1.294, -6.018], [-16.047, 0.0, -6.018], [-2.006, 1.294, -6.018], [-14.041, 2.846, -4.012], [-10.03, 2.846, -4.012], [-6.018, 2.846, -4.012], [-2.006, 2.846, -4.012], [-12.035, 4.398, -4.012], [-8.024, 4.398, -4.012], [-4.012, 4.398, -4.012], [-16.047, 4.398, -4.012], [-12.035, 0.0, -2.006], [-14.041, 1.294, -2.006], [-8.024, 0.0, -2.006], [-10.03, 1.294, -2.006], [-4.012, 0.0, -2.006], [-6.018, 1.294, -2.006], [-16.047, 0.0, -2.006], [-2.006, 1.294, -2.006], [-14.041, 2.846, 0.0], [-10.03, 2.846, 0.0], [-6.018, 2.846, 0.0], [-2.006, 2.846, 0.0], [-12.035, 4.398, 0.0], [-8.024, 4.398, 0.0], [-4.012, 4.398, 0.0], [-16.047, 4.398, 0.0], [-12.035, 0.0, 2.006], [-14.041, 1.294, 2.006], [-8.024, 0.0, 2.006], [-10.03, 1.294, 2.006], [-4.012, 0.0, 2.006], [-6.018, 1.294, 2.006], [-16.047, 0.0, 2.006], [-2.006, 1.294, 2.006], [-14.041, 2.846, 4.012], [-10.03, 2.846, 4.012], [-6.018, 2.846, 4.012], [-2.006, 2.846, 4.012], [-12.035, 4.398, 4.012], [-8.024, 4.398, 4.012], [-4.012, 4.398, 4.012], [-16.047, 4.398, 4.012], [-12.035, 0.0, 6.018], [-14.041, 1.294, 6.018], [-8.024, 0.0, 6.018], [-10.03, 1.294, 6.018], [-4.012, 0.0, 6.018], [-6.018, 1.294, 6.018], [-16.047, 0.0, 6.018], [-2.006, 1.294, 6.018], [-8.049, 4.328, 7.952], [0.006, 4.409, 8.002], [-12.01, 4.391, 8.018], [-4.036, 4.372, 7.991], [-14.018, 2.892, 8.023], [-2.013, 2.892, 7.999], [-6.048, 2.812, 8.041], [-10.034, 2.776, 8.074], [-0.026, 5.761, 9.935], [-8.032, 5.517, 9.98], [-3.964, 5.731, 9.925], [-11.993, 5.62, 10.058], [-6.059, 1.174, 9.963], [-14.025, 1.31, 10.048], [-1.991, 1.392, 10.024], [-9.987, 1.199, 10.059], [-8.16, 4.128, 11.953], [0.007, 4.888, 12.146], [-3.654, 4.845, 12.103], [-14.08, 1.969, 12.153], [-10.188, 2.488, 12.292], [-6.25, 2.122, 12.296], [-12.341, 4.798, 12.656], [-2.305, 2.065, 12.462], [-1.752, 4.863, 13.832], [-15.062, 3.451, 13.846], [-15.044, 0.579, 13.903], [-7.01, 4.847, 13.95], [-12.41, 2.028, 13.919], [-4.366, 3.454, 13.948], [-4.396, 0.599, 13.923], [-8.833, 4.853, 15.344], [-11.466, 0.549, 15.301], [-0.833, 3.412, 15.321], [-0.834, 0.616, 15.323], [-10.58, 2.01, 15.342], [-7.95, 0.616, 15.358], [-11.469, 3.468, 15.339], [-7.955, 3.4, 15.359], [-6.211, 0.637, 15.371], [-6.208, 3.408, 15.39], [-13.246, 0.557, 15.396], [-13.248, 3.462, 15.388], [-2.58, 0.612, 15.396], [-14.19, 4.854, 15.417], [-15.935, 2.016, 15.408], [-2.582, 3.426, 15.403], [-8.858, 2.006, 15.46], [-10.56, 4.856, 15.455], [-3.515, 2.015, 15.457], [-14.161, 2.016, 15.481], [-15.979, 4.856, 15.489], [-3.503, 4.87, 15.506], [-5.282, 2.018, 15.499], [-5.258, 4.873, 15.536], [-1.716, 2.017, 16.978], [-12.427, 2.016, 17.035], [-12.378, 4.859, 17.001], [-7.094, 4.858, 17.041], [-9.755, 0.576, 17.019], [-1.735, 4.861, 17.065], [-9.745, 3.449, 17.018], [-7.074, 2.013, 17.026], [-15.085, 0.601, 17.068], [-15.087, 3.426, 17.071], [-4.375, 0.59, 17.111], [-4.385, 3.444, 17.1], [-13.347, 3.436, 18.608], [-13.347, 0.589, 18.613], [-16.02, 4.859, 18.641], [-2.65, 3.443, 18.63], [-16.02, 2.013, 18.625], [-2.653, 0.588, 18.631], [-5.329, 4.863, 18.65], [-8.005, 3.44, 18.619], [-5.332, 2.018, 18.656], [-8.007, 0.59, 18.616], [-10.671, 4.859, 18.62], [-10.676, 2.013, 18.614], [-15.083, 3.438, 19.267], [-15.084, 0.591, 19.268], [-1.711, 4.861, 19.264], [-4.394, 3.438, 19.295], [-1.709, 2.015, 19.242], [-4.396, 0.596, 19.293], [-7.072, 4.862, 19.248], [-9.744, 3.436, 19.232], [-7.076, 2.015, 19.247], [-9.744, 0.591, 19.231], [-12.412, 4.86, 19.231], [-12.409, 2.014, 19.243], [-13.34, 3.437, 20.838], [-13.345, 0.593, 20.838], [-16.024, 4.859, 20.852], [-2.649, 3.438, 20.846], [-16.015, 2.015, 20.84], [-2.649, 0.593, 20.854], [-5.328, 4.862, 20.864], [-8.008, 3.435, 20.848], [-5.339, 2.017, 20.861], [-7.997, 0.594, 20.843], [-10.674, 4.858, 20.827], [-10.678, 2.014, 20.834], [-14.245, 4.86, 22.474], [-14.244, 2.015, 22.474], [-0.873, 0.592, 22.48], [-3.554, 4.861, 22.483], [-0.873, 3.438, 22.483], [-3.555, 2.015, 22.478], [-6.234, 0.593, 22.489], [-8.905, 4.862, 22.474], [-6.234, 3.438, 22.488], [-8.904, 2.014, 22.47], [-11.572, 0.592, 22.477], [-11.572, 3.436, 22.478], [-15.155, 3.437, 22.475], [-15.155, 0.592, 22.474], [-1.786, 4.861, 22.479], [-4.464, 3.439, 22.486], [-1.785, 2.015, 22.475], [-4.466, 0.591, 22.483], [-7.143, 4.862, 22.476], [-9.811, 3.438, 22.462], [-7.142, 2.016, 22.478], [-9.813, 0.592, 22.459], [-12.478, 4.86, 22.465], [-12.482, 2.014, 22.471], [-13.354, 3.438, 24.117], [-13.342, 0.589, 24.119], [-16.01, 4.861, 24.123], [-2.648, 3.437, 24.117], [-16.026, 2.014, 24.118], [-2.657, 0.594, 24.124], [-5.335, 4.862, 24.127], [-7.999, 3.436, 24.127], [-5.32, 2.014, 24.13], [-8.008, 0.593, 24.12], [-10.668, 4.863, 24.109], [-10.665, 2.016, 24.123], [-15.079, 3.438, 25.693], [-15.078, 0.593, 25.696], [-1.707, 4.86, 25.7], [-4.385, 3.44, 25.698], [-1.709, 2.017, 25.7], [-4.383, 0.591, 25.697], [-7.059, 4.862, 25.698], [-9.731, 3.438, 25.701], [-7.056, 2.015, 25.698], [-9.732, 0.594, 25.698], [-12.405, 4.86, 25.699], [-12.402, 2.017, 25.699], [-13.349, 3.437, 26.333], [-13.349, 0.594, 26.334], [-16.024, 4.86, 26.336], [-2.655, 3.438, 26.331], [-16.025, 2.015, 26.331], [-2.651, 0.591, 26.331], [-5.329, 4.861, 26.336], [-8.003, 3.439, 26.336], [-5.327, 2.015, 26.337], [-8.005, 0.592, 26.338], [-10.677, 4.862, 26.337], [-10.674, 2.015, 26.336], [-15.078, 3.439, 27.908], [-15.09, 0.591, 27.909], [-1.708, 4.862, 27.911], [-4.393, 3.439, 27.905], [-1.707, 2.014, 27.908], [-4.394, 0.593, 27.923], [-7.061, 4.86, 27.912], [-9.735, 3.439, 27.913], [-7.06, 2.015, 27.916], [-9.732, 0.592, 27.904], [-12.407, 4.862, 27.909], [-12.406, 2.017, 27.913], [-14.178, 4.861, 29.548], [-14.178, 2.016, 29.546], [-0.81, 0.592, 29.557], [-3.489, 4.86, 29.547], [-0.809, 3.438, 29.55], [-3.488, 2.017, 29.548], [-6.159, 0.592, 29.553], [-8.83, 4.863, 29.555], [-6.159, 3.439, 29.57], [-8.83, 2.016, 29.556], [-11.502, 0.593, 29.56], [-11.5, 3.439, 29.557], [-13.268, 3.438, 29.559], [-13.27, 0.593, 29.554], [-15.947, 4.861, 29.553], [-2.576, 3.438, 29.554], [-15.946, 2.015, 29.55], [-2.58, 0.591, 29.554], [-5.249, 4.861, 29.568], [-7.919, 3.438, 29.563], [-5.251, 2.015, 29.565], [-7.922, 0.594, 29.567], [-10.591, 4.863, 29.565], [-10.593, 2.015, 29.563], [-15.079, 3.437, 31.172], [-15.073, 0.594, 31.178], [-1.72, 4.862, 31.188], [-4.384, 3.437, 31.19], [-1.721, 2.012, 31.182], [-4.383, 0.593, 31.201], [-7.062, 4.86, 31.193], [-9.723, 3.44, 31.193], [-7.058, 2.017, 31.198], [-9.724, 0.595, 31.191], [-12.408, 4.863, 31.193], [-12.406, 2.015, 31.197], [-13.343, 3.438, 32.776], [-13.34, 0.594, 32.797], [-16.02, 4.862, 32.748], [-2.652, 3.436, 32.782], [-16.019, 2.013, 32.747], [-2.65, 0.59, 32.785], [-5.318, 4.856, 32.79], [-7.993, 3.437, 32.808], [-5.318, 2.016, 32.799], [-7.99, 0.594, 32.792], [-10.662, 4.866, 32.773], [-10.665, 2.017, 32.772], [-15.079, 3.439, 33.392], [-15.084, 0.593, 33.383], [-1.714, 4.851, 33.41], [-4.382, 3.436, 33.412], [-1.716, 2.02, 33.407], [-4.388, 0.592, 33.402], [-7.058, 4.864, 33.422], [-9.729, 3.441, 33.415], [-7.058, 2.016, 33.427], [-9.735, 0.598, 33.406], [-12.4, 4.865, 33.414], [-12.401, 2.018, 33.416]]}}, {"contact_face": "(0001)", "contact_strains_percent": [6.3, -0.5], "area_angstrom2": 91.3, "formula": "Al25B154In28P53W77", "electron_barrier_eV": 1.07, "hole_barrier_eV": 1.16, "interface_energy_J_per_m2": 1.64, "rough_electron_barriers_at_the_semiconductors_upper_and_lower_faces_from_the_field_in_its_middle_eV": [1.2, 0.94], "k_mesh": [4, 2, 1], "largest_force_eV_per_angstrom": 0.1, "relaxation_settled": true, "thickest_mixed_layer_angstrom": 0.0, "contact_atoms": 231, "contact_atoms_over_3.6_angstrom_from_the_semiconductors": 181, "structure_from_the_learned_potential": {"lattice_angstrom": [[8.024, 0.0, 0.0], [0.0, 11.384, 0.0], [-1.878, 4.158, 51.57]], "species": ["W", "W", "W", "W", "W", "W", "W", "W", "W", "W", "W", "B", "B", "B", "B", "B", "B", "B", "B", "B", "B", "B", "B", "B", "B", "B", "B", "B", "B", "B", "B", "B", "B", "W", "W", "W", "W", "W", "W", "In", "In", "P", "In", "In", "P", "P", "P", "P", "P", "P", "Al", "Al", "P", "P", "Al", "Al", "In", "In", "In", "In", "P", "P", "P", "P", "Al", "P", "Al", "P", "Al", "P", "Al", "P", "In", "In", "In", "In", "P", "P", "P", "P", "Al", "P", "Al", "P", "Al", "P", "Al", "P", "In", "In", "In", "In", "P", "P", "P", "P", "Al", "P", "Al", "P", "Al", "P", "Al", "P", "In", "In", "In", "In", "P", "P", "P", "P", "Al", "P", "Al", "P", "Al", "P", "Al", "P", "P", "P", "P", "P", "In", "In", "In", "In", "Al", "P", "Al", "Al", "Al", "P", "P", "P", "P", "P", "P", "In", "In", "P", "In", "In", "Al", "W", "W", "W", "W", "W", "B", "B", "B", "B", "B", "B", "B", "B", "B", "B", "B", "B", "B", "B", "B", "B", "B", "B", "B", "B", "B", "B", "W", "W", "W", "W", "W", "W", "W", "W", "W", "W", "W", "B", "B", "B", "B", "B", "B", "B", "B", "B", "B", "B", "B", "B", "B", "B", "B", "B", "B", "B", "B", "B", "B", "W", "W", "W", "W", "W", "W", "W", "W", "W", "W", "W", "B", "B", "B", "B", "B", "B", "B", "B", "B", "B", "B", "B", "B", "B", "B", "B", "B", "B", "B", "B", "B", "B", "W", "W", "W", "W", "W", "W", "W", "W", "W", "W", "W", "B", "B", "B", "B", "B", "B", "B", "B", "B", "B", "B", "B", "B", "B", "B", "B", "B", "B", "B", "B", "B", "B", "W", "W", "W", "W", "W", "W", "W", "W", "W", "W", "W", "B", "B", "B", "B", "B", "B", "B", "B", "B", "B", "B", "B", "B", "B", "B", "B", "B", "B", "B", "B", "B", "B", "W", "W", "W", "W", "W", "W", "W", "W", "W", "W", "W", "B", "B", "B", "B", "B", "B", "B", "B", "B", "B", "B", "B", "B", "B", "B", "B", "B", "B", "B", "B", "B", "B"], "cartesian_positions_angstrom": [[7.883, 9.459, -17.018], [7.149, 6.354, -17.014], [4.238, 5.338, -17.006], [0.575, 1.207, -17.004], [5.665, 11.553, -16.996], [2.053, 7.402, -17.003], [1.317, 4.286, -16.99], [2.777, 10.526, -16.994], [4.956, 8.436, -16.988], [6.408, 3.251, -16.974], [3.502, 2.246, -16.961], [7.36, 11.179, -15.526], [1.053, 10.84, -15.49], [0.834, 5.977, -15.454], [0.384, 7.683, -15.451], [6.626, 8.078, -15.442], [1.59, 9.104, -15.434], [2.519, 5.698, -15.44], [2.295, 0.906, -15.425], [7.654, 4.618, -15.422], [6.148, 9.77, -15.407], [4.459, 10.134, -15.408], [6.872, 1.585, -15.391], [3.709, 7.082, -15.404], [0.073, 2.9, -15.39], [5.425, 6.747, -15.394], [3.282, 8.782, -15.392], [5.942, 4.943, -15.382], [4.713, 3.612, -15.359], [3.981, 0.563, -15.352], [1.787, 2.6, -15.346], [2.982, 3.959, -15.339], [5.172, 1.897, -15.345], [7.908, 9.406, -14.052], [7.197, 6.347, -14.054], [4.207, 5.379, -14.028], [0.534, 1.055, -13.986], [2.788, 10.573, -13.966], [5.746, 11.473, -13.947], [2.003, 3.716, -12.873], [2.061, 7.633, -12.888], [2.342, 1.204, -12.364], [6.157, 2.573, -12.255], [5.827, 8.042, -12.265], [7.542, 10.948, -12.269], [7.802, 4.759, -12.192], [4.382, 10.148, -12.166], [4.3, 4.49, -11.856], [2.037, 7.032, -10.178], [2.009, 0.996, -10.176], [0.016, 5.743, -10.027], [4.126, 11.267, -10.027], [5.96, 1.404, -9.935], [6.036, 7.028, -9.931], [7.868, 11.42, -9.941], [4.027, 5.759, -9.879], [2.014, 2.778, -8.148], [2.013, 8.494, -8.099], [6.018, 8.575, -7.974], [6.022, 2.925, -7.964], [0.046, 4.397, -8.045], [0.016, 10.072, -8.008], [4.006, 10.068, -7.991], [3.976, 4.382, -7.971], [0.0, 0.0, -6.018], [6.018, 6.986, -6.018], [0.0, 5.692, -6.018], [6.018, 1.294, -6.018], [4.012, 0.0, -6.018], [2.006, 6.986, -6.018], [4.012, 5.692, -6.018], [2.006, 1.294, -6.018], [6.018, 8.538, -4.012], [6.018, 2.846, -4.012], [2.006, 8.538, -4.012], [2.006, 2.846, -4.012], [0.0, 10.09, -4.012], [0.0, 4.398, -4.012], [4.012, 10.09, -4.012], [4.012, 4.398, -4.012], [0.0, 0.0, -2.006], [6.018, 6.986, -2.006], [0.0, 5.692, -2.006], [6.018, 1.294, -2.006], [4.012, 0.0, -2.006], [2.006, 6.986, -2.006], [4.012, 5.692, -2.006], [2.006, 1.294, -2.006], [6.018, 8.538, 0.0], [6.018, 2.846, 0.0], [2.006, 8.538, 0.0], [2.006, 2.846, 0.0], [0.0, 10.09, 0.0], [0.0, 4.398, 0.0], [4.012, 10.09, 0.0], [4.012, 4.398, 0.0], [0.0, 0.0, 2.006], [6.018, 6.986, 2.006], [0.0, 5.692, 2.006], [6.018, 1.294, 2.006], [4.012, 0.0, 2.006], [2.006, 6.986, 2.006], [4.012, 5.692, 2.006], [2.006, 1.294, 2.006], [6.018, 8.538, 4.012], [6.018, 2.846, 4.012], [2.006, 8.538, 4.012], [2.006, 2.846, 4.012], [0.0, 10.09, 4.012], [0.0, 4.398, 4.012], [4.012, 10.09, 4.012], [4.012, 4.398, 4.012], [0.0, 0.0, 6.018], [6.018, 6.986, 6.018], [0.0, 5.692, 6.018], [6.018, 1.294, 6.018], [4.012, 0.0, 6.018], [2.006, 6.986, 6.018], [4.012, 5.692, 6.018], [2.006, 1.294, 6.018], [8.001, 4.401, 7.991], [4.046, 4.388, 8.01], [7.998, 10.086, 8.034], [4.008, 10.062, 8.04], [2.005, 2.901, 7.985], [1.974, 8.544, 8.025], [6.012, 8.509, 8.063], [6.034, 2.8, 8.064], [4.004, 11.486, 9.953], [2.012, 1.355, 9.946], [0.063, 11.401, 10.028], [0.006, 5.583, 10.043], [3.938, 5.6, 10.055], [1.967, 6.948, 9.998], [6.015, 6.901, 10.088], [6.051, 1.301, 10.099], [7.954, 4.129, 11.912], [0.453, 10.18, 12.133], [3.751, 4.495, 12.152], [2.18, 8.14, 12.219], [5.829, 8.171, 12.226], [3.792, 10.905, 12.298], [1.962, 2.405, 12.303], [5.775, 2.755, 12.298], [0.418, 5.02, 13.973], [1.94, 11.249, 13.984], [3.397, 6.028, 14.054], [7.024, 10.188, 14.056], [4.096, 9.19, 14.063], [4.816, 0.786, 14.096], [1.405, 1.628, 15.363], [6.066, 2.308, 15.369], [1.638, 6.419, 15.391], [2.157, 4.663, 15.387], [7.519, 8.429, 15.402], [7.962, 6.714, 15.408], [5.092, 5.682, 15.405], [3.115, 1.307, 15.421], [4.344, 2.626, 15.42], [0.935, 3.34, 15.425], [0.217, 0.26, 15.422], [2.834, 7.777, 15.43], [4.617, 7.393, 15.43], [6.793, 5.363, 15.436], [3.876, 4.328, 15.435], [6.567, 0.598, 15.442], [0.686, 9.825, 15.447], [7.269, 3.676, 15.451], [2.359, 9.48, 15.45], [5.815, 8.775, 15.454], [3.587, 10.899, 15.557], [5.304, 10.527, 15.566], [2.623, 2.97, 17.01], [7.743, 1.934, 17.012], [1.171, 8.119, 17.017], [6.285, 7.079, 17.018], [5.551, 3.985, 17.022], [1.884, 11.241, 17.028], [3.352, 6.046, 17.034], [7.017, 10.191, 17.043], [4.072, 9.137, 17.046], [4.82, 0.905, 17.047], [0.459, 5.03, 17.059], [7.467, 8.47, 18.582], [4.543, 7.422, 18.581], [1.65, 6.399, 18.592], [0.177, 11.566, 18.579], [5.29, 10.532, 18.591], [2.365, 9.503, 18.581], [0.908, 3.286, 18.586], [6.005, 2.251, 18.576], [3.096, 1.222, 18.578], [6.741, 5.355, 18.587], [3.823, 4.334, 18.576], [1.164, 8.122, 19.234], [6.263, 7.086, 19.232], [3.355, 6.052, 19.256], [1.892, 11.227, 19.248], [6.998, 10.188, 19.255], [4.079, 9.153, 19.254], [2.623, 2.945, 19.229], [7.727, 1.907, 19.227], [4.81, 0.874, 19.253], [0.436, 5.015, 19.252], [5.536, 3.979, 19.232], [7.466, 8.463, 20.807], [4.548, 7.427, 20.81], [1.634, 6.396, 20.812], [0.173, 11.568, 20.808], [5.278, 10.531, 20.814], [2.36, 9.499, 20.81], [0.902, 3.285, 20.805], [6.007, 2.253, 20.805], [3.09, 1.22, 20.807], [6.735, 5.358, 20.807], [3.819, 4.324, 20.805], [1.137, 8.117, 22.358], [6.244, 7.082, 22.357], [3.326, 6.046, 22.358], [1.867, 11.222, 22.358], [6.973, 10.186, 22.359], [4.055, 9.152, 22.36], [2.596, 2.943, 22.355], [7.702, 1.908, 22.355], [4.785, 0.874, 22.358], [0.408, 5.012, 22.355], [5.514, 3.977, 22.354], [0.65, 9.836, 22.357], [5.757, 8.8, 22.358], [2.839, 7.766, 22.358], [1.38, 1.557, 22.356], [6.486, 0.522, 22.356], [3.568, 10.871, 22.358], [2.11, 4.66, 22.354], [7.216, 3.626, 22.353], [4.298, 2.592, 22.354], [7.945, 6.73, 22.355], [5.027, 5.695, 22.356], [7.466, 8.462, 23.91], [4.549, 7.428, 23.91], [1.63, 6.393, 23.91], [0.172, 11.569, 23.909], [5.278, 10.533, 23.91], [2.36, 9.498, 23.91], [0.901, 3.289, 23.908], [6.007, 2.255, 23.908], [3.09, 1.22, 23.909], [6.737, 5.358, 23.909], [3.819, 4.323, 23.908], [1.161, 8.12, 25.475], [6.267, 7.085, 25.475], [3.349, 6.05, 25.475], [1.89, 11.225, 25.474], [6.996, 10.19, 25.474], [4.079, 9.155, 25.475], [2.619, 2.946, 25.474], [7.726, 1.911, 25.473], [4.808, 0.876, 25.474], [0.431, 5.016, 25.474], [5.537, 3.981, 25.474], [7.469, 8.461, 26.128], [4.552, 7.426, 26.128], [1.634, 6.392, 26.128], [0.175, 11.567, 26.127], [5.281, 10.531, 26.128], [2.364, 9.496, 26.128], [0.904, 3.288, 26.126], [6.01, 2.253, 26.126], [3.093, 1.218, 26.127], [6.74, 5.357, 26.127], [3.822, 4.322, 26.127], [1.162, 8.12, 27.696], [6.268, 7.086, 27.695], [3.35, 6.052, 27.695], [1.892, 11.225, 27.693], [6.999, 10.19, 27.693], [4.08, 9.154, 27.694], [2.62, 2.947, 27.693], [7.727, 1.912, 27.692], [4.81, 0.877, 27.692], [0.432, 5.018, 27.694], [5.538, 3.983, 27.693], [0.686, 9.853, 29.246], [5.791, 8.817, 29.246], [2.872, 7.783, 29.249], [1.414, 1.575, 29.244], [6.521, 0.54, 29.243], [3.603, 10.888, 29.243], [2.142, 4.681, 29.248], [7.248, 3.647, 29.245], [4.33, 2.61, 29.243], [7.978, 6.75, 29.249], [5.059, 5.715, 29.248], [7.493, 8.468, 29.248], [4.574, 7.432, 29.247], [1.657, 6.4, 29.249], [0.199, 11.573, 29.243], [5.305, 10.538, 29.242], [2.387, 9.503, 29.246], [0.927, 3.296, 29.244], [6.033, 2.26, 29.241], [3.116, 1.225, 29.242], [6.762, 5.366, 29.246], [3.843, 4.331, 29.245], [1.164, 8.12, 30.802], [6.267, 7.084, 30.8], [3.348, 6.051, 30.803], [1.894, 11.227, 30.792], [6.999, 10.189, 30.791], [4.082, 9.152, 30.794], [2.619, 2.949, 30.795], [7.728, 1.915, 30.79], [4.811, 0.877, 30.789], [0.432, 5.021, 30.798], [5.536, 3.983, 30.791], [7.47, 8.461, 32.37], [4.549, 7.424, 32.376], [1.631, 6.396, 32.384], [0.178, 11.568, 32.356], [5.281, 10.528, 32.342], [2.365, 9.497, 32.353], [0.898, 3.295, 32.355], [6.008, 2.253, 32.346], [3.094, 1.218, 32.364], [6.733, 5.356, 32.353], [3.813, 4.322, 32.355], [1.172, 8.13, 33.03], [6.265, 7.075, 33.027], [3.341, 6.041, 33.034], [1.897, 11.213, 33.009], [6.985, 10.182, 33.015], [4.079, 9.157, 33.018], [2.61, 2.955, 33.019], [7.726, 1.92, 33.015], [4.815, 0.867, 33.01], [0.421, 5.019, 33.024], [5.521, 3.974, 33.018]]}, "structure_relaxed_in_r2scan": {"lattice_angstrom": [[8.024, 0.0, 0.0], [0.0, 11.384, 0.0], [-1.885, 4.172, 51.531]], "species": ["W", "W", "W", "W", "W", "W", "W", "W", "W", "W", "W", "B", "B", "B", "B", "B", "B", "B", "B", "B", "B", "B", "B", "B", "B", "B", "B", "B", "B", "B", "B", "B", "B", "W", "W", "W", "W", "W", "W", "In", "In", "P", "In", "In", "P", "P", "P", "P", "P", "P", "Al", "Al", "P", "P", "Al", "Al", "In", "In", "In", "In", "P", "P", "P", "P", "Al", "P", "Al", "P", "Al", "P", "Al", "P", "In", "In", "In", "In", "P", "P", "P", "P", "Al", "P", "Al", "P", "Al", "P", "Al", "P", "In", "In", "In", "In", "P", "P", "P", "P", "Al", "P", "Al", "P", "Al", "P", "Al", "P", "In", "In", "In", "In", "P", "P", "P", "P", "Al", "P", "Al", "P", "Al", "P", "Al", "P", "P", "P", "P", "P", "In", "In", "In", "In", "Al", "P", "Al", "Al", "Al", "P", "P", "P", "P", "P", "P", "In", "In", "P", "In", "In", "Al", "W", "W", "W", "W", "W", "B", "B", "B", "B", "B", "B", "B", "B", "B", "B", "B", "B", "B", "B", "B", "B", "B", "B", "B", "B", "B", "B", "W", "W", "W", "W", "W", "W", "W", "W", "W", "W", "W", "B", "B", "B", "B", "B", "B", "B", "B", "B", "B", "B", "B", "B", "B", "B", "B", "B", "B", "B", "B", "B", "B", "W", "W", "W", "W", "W", "W", "W", "W", "W", "W", "W", "B", "B", "B", "B", "B", "B", "B", "B", "B", "B", "B", "B", "B", "B", "B", "B", "B", "B", "B", "B", "B", "B", "W", "W", "W", "W", "W", "W", "W", "W", "W", "W", "W", "B", "B", "B", "B", "B", "B", "B", "B", "B", "B", "B", "B", "B", "B", "B", "B", "B", "B", "B", "B", "B", "B", "W", "W", "W", "W", "W", "W", "W", "W", "W", "W", "W", "B", "B", "B", "B", "B", "B", "B", "B", "B", "B", "B", "B", "B", "B", "B", "B", "B", "B", "B", "B", "B", "B", "W", "W", "W", "W", "W", "W", "W", "W", "W", "W", "W", "B", "B", "B", "B", "B", "B", "B", "B", "B", "B", "B", "B", "B", "B", "B", "B", "B", "B", "B", "B", "B", "B"], "cartesian_positions_angstrom": [[7.901, 9.439, -17.003], [7.199, 6.342, -17.002], [4.243, 5.334, -17.0], [0.597, 1.196, -16.994], [5.665, 11.539, -16.992], [2.06, 7.384, -16.958], [1.337, 4.269, -16.966], [2.78, 10.492, -16.98], [4.976, 8.412, -16.952], [6.43, 3.22, -16.939], [3.534, 2.22, -16.93], [7.359, 11.134, -15.533], [1.057, 10.798, -15.465], [0.869, 5.945, -15.417], [0.395, 7.653, -15.365], [6.641, 8.047, -15.422], [1.587, 9.054, -15.393], [2.549, 5.672, -15.38], [2.298, 0.879, -15.425], [7.681, 4.584, -15.4], [6.133, 9.732, -15.41], [4.456, 10.105, -15.399], [6.878, 1.558, -15.401], [3.734, 7.039, -15.376], [0.087, 2.861, -15.382], [5.446, 6.737, -15.397], [3.286, 8.736, -15.353], [5.965, 4.906, -15.414], [4.726, 3.586, -15.358], [3.981, 0.534, -15.356], [1.802, 2.584, -15.32], [2.997, 3.909, -15.314], [5.188, 1.871, -15.354], [7.885, 9.4, -14.028], [7.166, 6.291, -14.068], [4.318, 5.334, -14.039], [0.508, 1.009, -13.991], [2.808, 10.559, -13.969], [5.733, 11.474, -13.981], [1.969, 3.686, -12.899], [1.68, 8.34, -12.262], [2.339, 1.206, -12.36], [6.111, 2.543, -12.334], [5.849, 7.997, -12.287], [7.489, 10.98, -12.27], [7.766, 4.683, -12.195], [4.422, 10.136, -12.156], [4.202, 4.448, -11.85], [2.002, 7.005, -10.125], [2.008, 0.984, -10.183], [-0.043, 5.687, -10.047], [4.138, 11.268, -10.02], [5.937, 1.427, -9.957], [6.036, 7.032, -9.932], [7.839, 11.451, -9.944], [4.056, 5.764, -9.91], [2.011, 2.761, -8.159], [1.994, 8.52, -8.061], [6.013, 8.566, -7.97], [6.003, 2.924, -7.969], [0.042, 4.383, -8.045], [-0.006, 10.08, -8.017], [4.003, 10.059, -7.99], [3.954, 4.394, -7.988], [0.0, 0.0, -6.018], [6.018, 6.986, -6.018], [0.0, 5.692, -6.018], [6.018, 1.294, -6.018], [4.012, 0.0, -6.018], [2.006, 6.986, -6.018], [4.012, 5.692, -6.018], [2.006, 1.294, -6.018], [6.018, 8.538, -4.012], [6.018, 2.846, -4.012], [2.006, 8.538, -4.012], [2.006, 2.846, -4.012], [0.0, 10.09, -4.012], [0.0, 4.398, -4.012], [4.012, 10.09, -4.012], [4.012, 4.398, -4.012], [0.0, 0.0, -2.006], [6.018, 6.986, -2.006], [0.0, 5.692, -2.006], [6.018, 1.294, -2.006], [4.012, 0.0, -2.006], [2.006, 6.986, -2.006], [4.012, 5.692, -2.006], [2.006, 1.294, -2.006], [6.018, 8.538, 0.0], [6.018, 2.846, 0.0], [2.006, 8.538, 0.0], [2.006, 2.846, 0.0], [0.0, 10.09, 0.0], [0.0, 4.398, 0.0], [4.012, 10.09, 0.0], [4.012, 4.398, 0.0], [0.0, 0.0, 2.006], [6.018, 6.986, 2.006], [0.0, 5.692, 2.006], [6.018, 1.294, 2.006], [4.012, 0.0, 2.006], [2.006, 6.986, 2.006], [4.012, 5.692, 2.006], [2.006, 1.294, 2.006], [6.018, 8.538, 4.012], [6.018, 2.846, 4.012], [2.006, 8.538, 4.012], [2.006, 2.846, 4.012], [0.0, 10.09, 4.012], [0.0, 4.398, 4.012], [4.012, 10.09, 4.012], [4.012, 4.398, 4.012], [0.0, 0.0, 6.018], [6.018, 6.986, 6.018], [0.0, 5.692, 6.018], [6.018, 1.294, 6.018], [4.012, 0.0, 6.018], [2.006, 6.986, 6.018], [4.012, 5.692, 6.018], [2.006, 1.294, 6.018], [7.999, 4.397, 7.989], [4.042, 4.384, 8.009], [8.004, 10.085, 8.038], [4.016, 10.064, 8.045], [2.0, 2.896, 7.998], [1.982, 8.549, 8.03], [6.02, 8.506, 8.07], [6.034, 2.806, 8.052], [4.013, 11.505, 9.951], [2.015, 1.364, 9.974], [0.065, 11.412, 10.027], [0.002, 5.589, 10.042], [3.938, 5.602, 10.057], [1.968, 6.942, 9.984], [6.009, 6.911, 10.098], [6.06, 1.316, 10.086], [7.967, 4.123, 11.908], [0.523, 10.202, 12.13], [3.759, 4.491, 12.14], [2.218, 8.093, 12.229], [5.876, 8.242, 12.221], [3.809, 10.906, 12.299], [1.983, 2.441, 12.335], [5.778, 2.75, 12.292], [0.403, 5.016, 13.975], [1.937, 11.271, 14.021], [3.402, 6.013, 14.089], [7.08, 10.215, 14.076], [4.108, 9.217, 14.06], [4.804, 0.803, 14.108], [1.421, 1.628, 15.381], [6.06, 2.298, 15.397], [1.652, 6.413, 15.424], [2.155, 4.653, 15.399], [7.524, 8.432, 15.407], [7.966, 6.72, 15.449], [5.084, 5.684, 15.434], [3.124, 1.291, 15.446], [4.352, 2.619, 15.435], [0.94, 3.35, 15.452], [0.225, 0.259, 15.443], [2.852, 7.767, 15.408], [4.622, 7.412, 15.415], [6.778, 5.357, 15.447], [3.873, 4.322, 15.441], [6.58, 0.618, 15.422], [0.69, 9.836, 15.45], [7.265, 3.685, 15.485], [2.364, 9.464, 15.462], [5.828, 8.768, 15.436], [3.593, 10.888, 15.564], [5.322, 10.527, 15.561], [2.621, 2.958, 16.997], [7.746, 1.926, 16.99], [1.192, 8.131, 16.994], [6.287, 7.085, 16.997], [5.525, 3.971, 17.017], [1.899, 11.205, 17.034], [3.352, 6.039, 17.045], [7.019, 10.159, 17.052], [4.069, 9.139, 17.052], [4.838, 0.902, 17.054], [0.438, 5.009, 17.061], [7.459, 8.464, 18.579], [4.542, 7.415, 18.579], [1.652, 6.385, 18.586], [0.175, 11.564, 18.582], [5.296, 10.521, 18.592], [2.372, 9.5, 18.576], [0.913, 3.278, 18.58], [6.009, 2.24, 18.58], [3.106, 1.214, 18.581], [6.747, 5.35, 18.586], [3.835, 4.325, 18.579], [1.163, 8.121, 19.224], [6.27, 7.082, 19.219], [3.357, 6.05, 19.241], [1.89, 11.227, 19.246], [6.997, 10.185, 19.249], [4.081, 9.147, 19.249], [2.62, 2.941, 19.219], [7.732, 1.906, 19.215], [4.814, 0.873, 19.249], [0.435, 5.014, 19.236], [5.542, 3.979, 19.221], [7.468, 8.452, 20.802], [4.552, 7.42, 20.814], [1.626, 6.392, 20.81], [0.172, 11.566, 20.804], [5.278, 10.522, 20.82], [2.347, 9.484, 20.808], [0.904, 3.275, 20.802], [6.009, 2.251, 20.804], [3.086, 1.219, 20.81], [6.734, 5.353, 20.804], [3.814, 4.313, 20.805], [1.133, 8.108, 22.354], [6.243, 7.074, 22.351], [3.322, 6.036, 22.348], [1.863, 11.212, 22.349], [6.971, 10.178, 22.353], [4.048, 9.143, 22.353], [2.593, 2.934, 22.348], [7.701, 1.901, 22.348], [4.779, 0.864, 22.354], [0.405, 5.001, 22.342], [5.512, 3.97, 22.345], [0.646, 9.828, 22.352], [5.749, 8.79, 22.355], [2.833, 7.755, 22.352], [1.375, 1.546, 22.348], [6.478, 0.511, 22.353], [3.561, 10.861, 22.352], [2.105, 4.649, 22.35], [7.213, 3.618, 22.352], [4.294, 2.581, 22.352], [7.941, 6.719, 22.351], [5.021, 5.683, 22.351], [7.466, 8.457, 23.901], [4.545, 7.416, 23.902], [1.632, 6.381, 23.908], [0.172, 11.564, 23.903], [5.277, 10.521, 23.906], [2.359, 9.489, 23.901], [0.9, 3.282, 23.901], [6.008, 2.251, 23.898], [3.084, 1.209, 23.904], [6.74, 5.353, 23.903], [3.817, 4.315, 23.897], [1.166, 8.114, 25.463], [6.272, 7.082, 25.46], [3.354, 6.046, 25.462], [1.897, 11.222, 25.459], [7.002, 10.188, 25.46], [4.082, 9.15, 25.461], [2.625, 2.94, 25.463], [7.731, 1.905, 25.46], [4.81, 0.869, 25.458], [0.438, 5.012, 25.458], [5.542, 3.977, 25.462], [7.47, 8.457, 26.124], [4.556, 7.422, 26.124], [1.636, 6.388, 26.125], [0.176, 11.564, 26.119], [5.281, 10.528, 26.125], [2.365, 9.491, 26.125], [0.907, 3.285, 26.125], [6.012, 2.25, 26.125], [3.096, 1.217, 26.123], [6.74, 5.352, 26.124], [3.823, 4.314, 26.124], [1.172, 8.118, 27.683], [6.28, 7.084, 27.678], [3.36, 6.044, 27.684], [1.9, 11.219, 27.684], [7.006, 10.182, 27.684], [4.086, 9.155, 27.682], [2.634, 2.945, 27.677], [7.74, 1.912, 27.68], [4.824, 0.879, 27.678], [0.442, 5.012, 27.684], [5.546, 3.98, 27.677], [0.698, 9.852, 29.234], [5.804, 8.82, 29.236], [2.886, 7.783, 29.234], [1.428, 1.574, 29.234], [6.536, 0.538, 29.223], [3.617, 10.889, 29.231], [2.156, 4.68, 29.232], [7.265, 3.646, 29.234], [4.346, 2.609, 29.233], [7.992, 6.751, 29.234], [5.074, 5.717, 29.238], [7.502, 8.464, 29.238], [4.585, 7.428, 29.233], [1.667, 6.394, 29.235], [0.21, 11.568, 29.227], [5.315, 10.535, 29.23], [2.395, 9.5, 29.24], [0.94, 3.291, 29.236], [6.046, 2.255, 29.233], [3.126, 1.221, 29.227], [6.774, 5.363, 29.234], [3.854, 4.328, 29.237], [1.17, 8.108, 30.778], [6.274, 7.083, 30.777], [3.358, 6.053, 30.784], [1.898, 11.23, 30.776], [7.012, 10.192, 30.775], [4.091, 9.14, 30.776], [2.63, 2.941, 30.774], [7.74, 1.9, 30.771], [4.816, 0.871, 30.765], [0.447, 5.018, 30.775], [5.547, 3.978, 30.769], [7.48, 8.455, 32.363], [4.556, 7.42, 32.362], [1.638, 6.386, 32.372], [0.181, 11.565, 32.352], [5.287, 10.521, 32.333], [2.371, 9.488, 32.347], [0.906, 3.284, 32.342], [6.015, 2.244, 32.333], [3.102, 1.214, 32.348], [6.744, 5.35, 32.339], [3.822, 4.316, 32.338], [1.177, 8.126, 33.009], [6.276, 7.072, 33.01], [3.344, 6.036, 33.015], [1.896, 11.203, 32.998], [6.994, 10.175, 32.999], [4.081, 9.17, 32.998], [2.617, 2.948, 32.99], [7.735, 1.92, 33.002], [4.83, 0.869, 32.996], [0.423, 5.005, 33.003], [5.527, 3.967, 32.991]]}}], "notes_on_the_results": {"notes": ["the search could add or remove atoms at the chemical potentials given, as if from a reservoir, and the interface energy includes what that gained; had the two crystals been their only source, with pure elements left over or the alloy's proportions shifted, the same cells would give 1.75 J/m², or less if those elements reacted in turn"]}, "run_times": ["structure search with the learned potential PET-MAD, 2 runs (337 to 359 atoms): 1,229 to 1,838 s each on 16 vCPUs (AMD EPYC, Intel Xeon).", "r²SCAN relaxation in our DFT code, 2 runs (337 to 359 atoms): 476 to 673 s each on 60 vCPUs (Intel Xeon).", "r²SCAN single point in our DFT code (359 atoms): 972 s on 60 vCPUs (AMD EPYC).", "r²SCAN single point in our DFT code (337 atoms): 355 s on 60 vCPUs (Intel Xeon)."]}